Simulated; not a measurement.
{"fragment": "RhCl(CO)2", "formula": "RhC2O2Cl", "covered_by": "CO*, 8 in the cell, or 7.9 a nm²", "face": "Rh(111)", "about": "Part of a network of reactions for the thermal atomic layer deposition of Rh on itself. The slab was cut from the crystal at rev-vdW-DF2's lattice (a = 3.811 Å), and is 6.6 Å thick, with its lowest 50% of atoms held. In rev-vdW-DF2's tests of this slab with Cl, CO and an adatom, a finer k-mesh than the energies' moved an energy of adsorption by up to 0.01 eV (0.6%), a wider cell (where the site was the same) by 0.04 eV (2.1%), and more held layers by 0.06 eV (3.0%), where the percentages are of those energies' mean size. The clean slab has no moment in rev-vdW-DF2, but r²SCAN+rVV10 has a magnetic state that is 3 meV an atom lower, which isn't used.", "method": "Plane-wave PAW DFT in our DFT code. rev-vdW-DF2 made the structures and vibrations, from starts that learned potentials proposed, and r²SCAN+rVV10, optB88-vdW and RPBE are single points on those structures. optB88-vdW is close kin to rev-vdW-DF2, so their agreement shows little. RPBE has no dispersion, so it binds large fragments too weakly, to the slab and to each other. A star marks what is adsorbed. Energies are electronic, with no zero-point energy unless they say so. PET-MAD ran with D3 dispersion. The slab is Rh64, with its lowest 32 atoms held, in a cell of 1.01 nm² by 27.5 Å, with a dipole correction. Its k-mesh is 2×2 shifted for structures and 3×3 shifted for energies, which are extrapolated from a Gaussian smearing of 0.2 eV. Each energy had a search for lower electronic states. rev-vdW-DF2's also tested for a magnet, and the other methods have spin only where it found one. In a bond or a structure the slab's atoms are marked (s) and the layer's (l), and z is from the slab's highest atom under the layer alone. Atoms count as bonded within 1.22 times the sum of their covalent radii plus 0.1 Å, and hollows of different stacking aren't told apart. Wavenumbers are with the slab held still, so by the reduced mass the stretch of a bond to one of its atoms is too low, by up to about half where that atom is much the lighter. The layer is held still too, so the stretch of a heavy atom's bond to one of its light atoms can be several times too low. The layer's copies are spectators, and whatever the equation names is added to them. Every structure has that same count, which stay whole on the slab but are arranged anew, and its energy is taken against the layer alone, as its own search arranged it, which needn't be the lowest way. What is added can squeeze the spectators into the rest of a small cell, which can cost more than on a wide face at this coverage. Only a metal atom that is added, bare or in a complex, may bond to spectators, and not if one of its ligands is their like. Any other bond to one counts as another species, and so as another step. Whether such a layer would form, or last at a process's temperature, isn't tested here.", "the_layer_alone_in_rev-vdW-DF2": {"copies_by_their_bonds": {"C to 3 Rh": 8}}, "known_errors": ["Against 9 binding energies of H, O and small molecules on Ru, Rh and Ir, derived from measurements, the mean absolute error was 0.33 eV (29% of the mean size) in rev-vdW-DF2, 0.49 (43%) in r²SCAN+rVV10, 0.33 (29%) in optB88-vdW and 0.29 (25%) in RPBE. In rev-vdW-DF2, all of them were too strong. RPBE's error is mostly that of NH₃ and two alkanes, which it binds too weakly or not at all. In rev-vdW-DF2, 7 differences between them of over 0.2 eV (0.61 on average) were 25% off, and 100% had the right sign. So rev-vdW-DF2 missed our pass mark (0.2 eV and 25%, with differences under 50% off and 85% right in sign). Trends between faces are barely tested. No measured case had a halogen, a precursor or a large ligand, or was on Mo or a compound.", "In all 26 whole reactions that were checked against tabulated enthalpies (of metal halides, carbonyls and RuO₄), all four methods put the way from the gaseous precursor to the film too far uphill, by a mean 1.6 to 1.9 eV a molecule (47% to 57% of the mean size). Their spread doesn't show this error, and how it's shared among the steps is unknown.", "That check is of clean faces. Among spectators only two values were checked, water's binding among O on Ru and CO's barrier to burning among O on Rh (with 0.44 of a layer, against the measured 0.5), and the mean absolute error was 0.18 eV (20% of the mean size) in rev-vdW-DF2, 0.33 (37%) in r²SCAN+rVV10, 0.18 (21%) in optB88-vdW and 0.27 (30%) in RPBE. These are too few for a pass.", "A lower arrangement may exist. A fragment that is no step's reactant has seldom had such a start.", "Of 161 random states and tops on covered faces, a search twice as long from another seed found one lower by over 0.1 eV for 29 (18%), by 1.12 eV at most, and only a higher one for 25. It found one for 1 of the 2 that had none.", "In 14 random cases with no spin in the narrower cells, VASP's r²SCAN+rVV10 gave the saddles' heights over their two ends within 0.008 eV of this program's on average (1.0% of their mean size), and 0.04 eV at worst."], "search": "The learned potential PET-MAD relaxed 56 starts, and then 48 changes to the lowest. The starts brought the free molecule down onto the layer or into a hole in it, or took its poses from the clean face, so a lower form may lie behind a barrier. Some were set aside, as it bonded to a spectator (24 starts); it broke up (1 start). Another learned potential relaxed the lowest again. DFT relaxed 6 of the proposed structures.", "reaction": "RhCl(CO)2(g) → RhCl(CO)2*", "its_energy_eV": {"covered": {"rev-vdW-DF2": -2.25, "r²SCAN+rVV10": -2.87, "optB88-vdW": -2.35, "RPBE": 0.1, "range": "2.97 eV, 157% of their mean size (0.62 eV without RPBE)", "signs": "differ, but only by RPBE's"}, "clean": {"rev-vdW-DF2": -3.58, "r²SCAN+rVV10": -4.14, "optB88-vdW": -3.53, "RPBE": -1.92}}, "rise_from_the_clean_face_eV": {"rev-vdW-DF2": 1.32, "r²SCAN+rVV10": 1.27, "optB88-vdW": 1.19, "RPBE": 2.02, "range": "0.83 eV, 57% of their mean size (0.13 eV without RPBE)", "signs": "agree"}, "in_rev-vdW-DF2": {"bonded": "Rh to 3 Rh; C to 1 Rh; Cl to 1 Rh", "bonded_on_the_clean_face": "Rh to 3 Rh; C to 1 Rh (×2); Cl to 2 Rh", "bonds_to_the_slab_Å": {"Rh1–Rh(s)": [2.61, 2.63, 2.8], "C4–Rh(s)": [2.05], "Cl6–Rh(s)": [2.38]}, "own_bonds_Å": {"Rh1–C2": 1.9, "C2–O3": 1.14, "Rh1–C4": 1.98, "C4–O5": 1.17, "Rh1–Cl6": 2.42}, "bader_charge_e": -0.03, "bader_charges_e": {"Rh1": 0.49, "C2": 1.05, "O3": -1.05, "C4": 0.87, "O5": -1.04, "Cl6": -0.35}, "work_function_eV": {"the_layer_alone": 7.17, "with_it": 6.69}, "wavenumbers_cm-1": "67 79 91 96 104 113 144 217 233 258 375 388 417 421 442 492 1859 2061", "to_the_nearest_spectators_Å": ["O5–O(l) 2.67", "Rh1–O(l) 2.67", "C2–O(l) 3.14"], "structure_Å": "Rh1 0.00 0.00 2.09; C2 -0.67 0.94 3.59; O3 -1.06 1.51 4.50; C4 1.54 1.24 2.14; O5 2.11 1.82 2.98; Cl6 -1.72 -1.69 2.20; Rh(s) 0.43 -1.35 -0.13; Rh(s) -0.94 0.97 -0.15; Rh(s) 1.69 1.02 0.10; Rh(s) -2.24 -1.36 -0.09; O(l) 4.65 2.55 2.61; O(l) 1.63 -2.06 2.56; O(l) -0.78 3.88 2.53"}, "doubts": ["Some of these results are doubtful; see the notes after them."], "notes_on_the_results": {"doubts": ["In rev-vdW-DF2 2 of 6 starts of RhCl(CO)2* didn't stay as they were. The lowest of those bonded to a spectator, or changed or pushed off one, 0.14 eV above the given state."]}, "run_times": ["a search for a fragment's layers with the learned potential PET-MAD (104 atoms): 1,546 s on 16 vCPUs (AMD EPYC).", "anneals by molecular dynamics, and relaxations with a learned potential, and not DFT (80 atoms): 103 s on one shared H100.", "relaxations with a learned potential, and not DFT, 2 runs (80 to 86 atoms): 1 to 2 s each on one shared H100.", "rev-vdW-DF2 relaxation of a slab in our DFT code, 10 runs (80 to 86 atoms): 43 to 1,631 s each on 16 vCPUs (AMD EPYC, Intel Xeon).", "rev-vdW-DF2 single point on a slab in our DFT code, with a search for lower electronic states, 4 runs (80 to 86 atoms): 41 to 425 s each on 16 vCPUs (AMD EPYC).", "a search for a fragment's poses with the learned potential PET-MAD (70 atoms): 605 s on 16 vCPUs (AMD EPYC).", "a search for a fragment's poses among spectators with the learned potential PET-MAD (86 atoms): 635 s on 16 vCPUs (Intel Xeon).", "r²SCAN+rVV10 single point on a slab in our DFT code, with a search for lower electronic states, 2 runs (80 to 86 atoms): 288 to 394 s each on 16 vCPUs (AMD EPYC, Intel Xeon).", "optB88-vdW single point on a slab in our DFT code, with a search for lower electronic states, 2 runs (80 to 86 atoms): 59 to 158 s each on 16 vCPUs (AMD EPYC, Intel Xeon).", "RPBE single point on a slab in our DFT code, with a search for lower electronic states, 2 runs (80 to 86 atoms): 45 to 77 s each on 16 vCPUs (AMD EPYC).", "rev-vdW-DF2 force constants of an adsorbate by finite differences in our DFT code (86 atoms): 1,126 s on 16 vCPUs (Intel Xeon)."]}